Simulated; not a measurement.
{"formula": "TbAg2In", "space_group": "Fm-3m", "property": "plasma frequency and Fermi velocity", "method": {"name": "r²SCAN", "program": "Our DFT code and BoltzTraP2 26.3.1", "known_error": "In our tests on 28 metals, its plasma frequencies missed the measured ones by 13% in the median and were mostly too high, most of all in the magnets Fe and FeSn, at 1.7 and 2.6 times the measured."}, "notes": ["BoltzTraP2 interpolated the bands from 220 irreducible k-points. The sums over the Fermi surface are at 300 K, without spin–orbit coupling. The plasma frequency is Drude's, unscreened. All electrons are taken to have one mean free path λ, which isn't calculated. Correlations that make electrons heavier are left out.", "The remaining notes are on the crystal's structure and ground state.", "Tb is calculated as trivalent, with its 4f electrons held in the core, so their moment and levels are left out. Its PAW file is pslibrary's, regenerated with an added f projector that was set by agreement with VASP."], "structure": {"cell": {"a": 6.951}, "sites": [["Tb", "4a", 0, 0, 0], ["Ag", "8c", 0.25, 0.25, 0.25], ["In", "4b", 0.5, 0.5, 0.5]], "relaxed_in": "r²SCAN", "starting_structure": "a measured one from the Crystallography Open Database"}, "values": {"plasma_frequency_eV": 4.96, "rms_fermi_velocity_1e5_m_per_s": 7.65, "resistivity_times_mean_free_path_1e-16_ohm_m2": 16.3}, "ground_state": {"method": "r²SCAN", "program": "our DFT code", "energy_above_hull_meV_per_atom": 0, "magnetic_order_without_4f_moments": "none"}, "notes_on_the_results": {"notes": ["On their own k-mesh, these sums have 0.34 states per eV and atom at the Fermi level."]}, "run_times": {"this_property": ["Our DFT code, r²SCAN single point with band energies, 5 runs (4 atoms, 8×8×8 k-mesh): from 7 s (bands at 104 k-points) to 11 s (bands at 320 k-points) on 4 vCPUs (AMD EPYC), summing to 45 s.", "BoltzTraP2, band interpolation and Boltzmann transport, 3 runs (4 atoms, 4 bands): from 9 s (220 irreducible k-points) to 10 s (104 irreducible k-points) on 4 vCPUs (AMD EPYC), summing to 29 s.", "Together these used 4.9 vCPU-minutes."]}}